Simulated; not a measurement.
{"formula": "Ba3GeO4", "space_group": "Pmn2_1", "property": "point defect", "of": {"defect": "Ba vacancy", "site_is_one_of": [["Ba", "2a", 0, 0.2522, 0], ["Ba", "4b", 0.2497, 0.2504, 0.5035]]}, "method": {"name": "r²SCAN supercell at one k-point, searched from several starting structures in PBEsol, corrected for its size, and set against HSE06's band edges", "program": "VASP 6.6.1, with our DFT code for the band edges and the permittivity, and pydefect 0.10.1 for the correction", "known_error": "This sort of defect wasn't checked systematically, but donors' levels deeper than 0.1 eV were 0.4 eV from measured ones on average, and anion vacancies' 0.6 eV; formation energies were 0.5 eV off for Schottky and Frenkel pairs, nearly all in halides, and a like calculation of neutral oxygen vacancies was 0.8 eV off."}, "notes": ["The remaining notes are on the crystal's structure and ground state.", "The gap in r²SCAN is typically 20 to 30% too narrow, by our tests."], "caution": "Some of these results are doubtful; see the notes after them.", "values": {"stable_charges": null, "transition_levels": null, "formation_energy_with_fermi_level_at_valence_band_top_eV": null, "formation_energy_with_fermi_level_in_mid_gap_eV": null}, "structure": {"cell": {"a": 11.171, "b": 5.403, "c": 5.411}, "sites": [["Ba", "2a", 0, 0.2522, 0], ["Ba", "4b", 0.2497, 0.2504, 0.5035], ["Ge", "2a", 0, 0.7278, 0.5251], ["O", "2a", 0, 0.3963, 0.4919], ["O", "2a", 0, 0.7602, 0.8564], ["O", "4b", 0.2301, 0.2546, 0.0121]], "relaxed_in": "r²SCAN", "starting_structure": "a calculated one from the Alexandria database"}, "ground_state": {"method": "r²SCAN", "program": "our DFT code", "energy_above_hull_meV_per_atom": 127, "magnetic_order": "none"}, "notes_on_the_results": {"notes": ["The perfect crystal gains by a distortion that a defect or a carrier set off in another calculation, so it is probably unstable at 0 K, and these numbers are for the undistorted form.", "Charges from +2 to −2 were calculated, in a supercell of 64 atoms whose images lie 10.8 Å apart. There, at one mean-value k-point, away from Γ, VASP relaxed 16 defect structures with PBEsol, and then, with r²SCAN, the best at each charge that the defect held. A relaxation stops, often at its first step in the second functional, once it is predicted to gain under 4 meV more in the first or 8 meV in the second, and that gain is counted. One that runs out of steps may have up to 50 meV left. The size correction (after Kumagai and Oba) uses a static permittivity taken as 20 to 145 by axis. In our DFT code's perturbation theory with r²SCAN a polar vibration is imaginary, at 42i cm⁻¹, so the crystal has no static permittivity of its own, and that vibration is taken as real and very soft.", "The band edges are HSE06's, by our DFT code, 3.6 eV apart. Aligned by the mean electrostatic potential, HSE06's valence-band top lies 0.46 eV below r²SCAN's, and its conduction-band bottom 0.29 eV above r²SCAN's, whose gap is 2.84 eV with the supercell's settings. Unless it is said below, a deep level stays put while those edges move, so its depth changes by that edge's shift.", "The defect's levels aren't settled, since at a charge of 0 and −2 the whole cell rearranged. Started from the same rearrangement, the perfect supercell gains nothing that matters in PBEsol, so the rearrangement is the defect's own, and reaches too far for this cell.", "These further numbers aren't settled. States at a charge of 0 and −2 aren't counted, since the whole cell rearranged. If they are counted, then by r²SCAN's own states, at 0 and −2, (0/−2) lies 1.32 eV below the conduction-band bottom. The formation energy in mid-gap is then −1.85 eV, under the conditions of growth that favour the defect most."]}, "run_times": {"this_property": ["Our DFT code, r²SCAN single point (16 atoms, 36 k-points): 12 s on 4 vCPUs (Intel Xeon Platinum 8488C).", "Our DFT code, HSE06 single point with band energies (16 atoms, 36 k-points, bands at 1 k-point): 1.8 min on 16 vCPUs (Intel Xeon).", "Our DFT code, r²SCAN single point with band energies (16 atoms, 64 k-points, bands at 4 k-points): 41 s on 4 vCPUs (AMD EPYC 7R43).", "Our DFT code, r²SCAN DFPT Γ-point phonons, permittivity and Born charges with their ground state (16 atoms, 48 k-points, further k-points of its own for the field's response): 40 s on 16 vCPUs (AMD EPYC).", "pydefect, finite-size charge corrections, 13 runs: 2 to 3 s each on 4 vCPUs, summing to 32 s.", "Its runs, timed or not, include those on the perfect crystal, and any on an element, but not those behind its hull of competing phases."]}}